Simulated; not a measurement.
{"formula": "NaAcBe2H8", "space_group": "P-3", "property": "effective masses", "method": {"name": "r²SCAN without spin–orbit coupling or phonons, as the bare bands' conductivity masses, averaged over each edge's carriers at 300 K", "program": "The DFT code and BoltzTraP2 26.3.1", "known_error": "In our tests against HSE06 with spin–orbit coupling, r²SCAN's mean masses were 8% off for the electrons of 12 semiconductors and 13% off for the holes of nine, which were mostly too light."}, "notes": ["A carrier's mass is the harmonic mean over directions.", "The distance to the next band is the least at one k-point, among the states within 0.1 eV of the edge.", "Spin–orbit coupling on its heavy atoms can change the masses markedly.", "Spin–orbit coupling splits a degenerate valence top, and can make the holes' density-of-states mass lighter.", "Coordinates of k are in the reciprocal axes of the conventional cell.", "The remaining notes are on the crystal's structure and ground state.", "The gap in r²SCAN is typically 20 to 30% too narrow, by our tests.", "With spin–orbit coupling a gap in r²SCAN is usually too narrow, so it needn't be nearer the real one than the gap without."], "caution": "Some of these results are doubtful; see the notes after them.", "values": {"electron_mass_mₑ": 2.4, "electron_masses_by_direction_mₑ": {"in the ab plane": 2.0, "along c": 4.6}, "electron_density_of_states_mass_mₑ": 5.8, "effective_density_of_conduction_states_at_300_K_per_cm3": 3.5e+20, "conduction_bottom_at": "near k = (0.09, −0.04, 0.49)", "distance_to_the_next_conduction_band_eV": 0.0, "hole_mass_mₑ": 2.0, "hole_masses_by_direction_mₑ": {"in the ab plane": 1.4, "along c": 8.4}, "hole_density_of_states_mass_mₑ": 7.4, "effective_density_of_valence_states_at_300_K_per_cm3": 5e+20, "valence_top_at": "Γ", "distance_to_the_next_valence_band_eV": 0.0}, "structure": {"cell": {"a": 4.667, "c": 7.432}, "sites": [["Na", "1a", 0, 0, 0], ["Ac", "1b", 0, 0, 0.5], ["Be", "2d", "1/3", "2/3", 0.2709], ["H", "2d", "1/3", "2/3", 0.4716], ["H", "6g", 0.0687, 0.3493, 0.2274]], "relaxed_in": "r²SCAN", "starting_structure": "a calculated one from the Alexandria database"}, "ground_state": {"method": "r²SCAN", "program": "dft", "energy_above_hull_meV_per_atom": 15, "magnetic_order": "none"}, "notes_on_the_results": {"notes": ["Two bands meet at the valence top, to within 5 meV.", "HSE06 puts the conduction bottom at A, so the electrons' masses may differ from these.", "HSE06 puts the valence top near k = (0.13, 0.11, 0.42), so the holes' masses may differ from these."]}, "run_times": {"this_property": ["r²SCAN single point with band energies, 2 runs (12 atoms, 75 k-points): 6 s (bands at 1 k-point) and 14 s (bands at 68 k-points) on 4 vCPUs (Intel Xeon).", "r²SCAN single point with band energies, 4 runs (12 atoms, 75 k-points): from 5 s (bands at 265 k-points) to 7 s (bands at 320 k-points) on 16 vCPUs (AMD EPYC), summing to 24 s.", "BoltzTraP2, band interpolation and Boltzmann transport (12 atoms, 5 bands, 584 irreducible k-points): 9 s on 4 vCPUs (AMD EPYC).", "Together these used 8.3 vCPU-minutes."]}}